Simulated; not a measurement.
{"material": "Hf0.5Zr0.5O2 with Ga on 12.5% of the cation sites and compensating vacancies on 3.12% of the O sites, as a (001) film at +2% biaxial strain", "series": ["Hf0.5Zr0.5O2 with 2n Ga on cation sites and n anion vacancies, in a cell of 32 formula units, as a (001) film at +2% strain: the number n changes", "Hf0.5Zr0.5O2 with 4 X on cation sites and 2 anion vacancies, in a cell of 32 formula units, as a (001) film at +2% strain: the element X changes", "Hf0.5Zr0.5O2 with 4 Ga on cation sites and 2 anion vacancies, in a cell of 32 formula units, as a (001) film: the strain changes", "Fluorite oxides with 4 Ga on cation sites and 2 anion vacancies, in a cell of 32 formula units, as a (001) film at +2% strain: the host changes"], "method": "Plane-wave PAW DFT in our DFT code, with static nuclei, in a neutral periodic cell of 32 formula units, Hf14Zr14Ga4O62. Structures were searched with the learned potential PET-MAD, which also proposed the steps, and relaxed on r²SCAN+rVV10's forces at the k-point (¼, ¼, ¼). Values in r²SCAN, PBEsol and LDA are each relaxed again in that functional, on its own lattice, and HSE06's are single points on the r²SCAN+rVV10 structures. Energies, gaps and charges are taken on four k-points that include Γ, after a search for lower electronic states, which also tries spin in the main method, and in the others if the gap is narrow. A gap is between the last filled and the first empty level there, a defect's included. The smooth cutoff is centred at 570 eV, or 510 eV in HSE06. The film is a bulk cell with no surfaces, whose plane is held at this strain from the same composition's stress-free polar phase (positive is tensile). It can stretch and shear out of that plane. The polar phase's long axis is a, its polar and spacer layers alternate along b, and its polar axis is c. Space groups are those of the pure oxides. Each phase was tested for a plateau by relaxing its atoms further, towards 0.001 eV/Å, and then its cell if they moved, and any fall of over 0.5 meV per formula unit was kept. The cations are in one fixed quasi-random arrangement. Coordinations are Hoppe's effective ones, with their weighted bond lengths. PET-MAD tried each compensating vacancy or guest anion on each site in turn, separately in each stress-free phase. With several such vacancies that reaches only a few of their arrangements, so a phase's lowest one may lie several to tens of meV per formula unit under the one that is given. The search for the tetragonal phase leans against forms in which Hf and Zr lose their eighth bond, and of two searches for a sevenfold phase, one that keeps it whole is preferred to one that half collapses. Each rival phase is clamped to the same plane, in the lowest of the orientations that fit it best. The polar phase has the film's named orientation, and is listed again in its own lowest one, which is the fair match for its rivals. Lattices are in the first one's axes. The orientations that are tried follow the pure phase's shape and symmetry, so with dopants or vacancies an untried one can lie lower. The other methods keep the main one's orientations, which needn't be their lowest, as the functionals differ in how far they favour a denser one. A phase that wasn't found may last in an orientation that fits less well. Two cells' levels are lined up by the mean electrostatic potential at their O atoms. There is no vibrational, surface or interface energy.", "known_errors": ["The checks against measurements give mean differences, for r²SCAN+rVV10 unless another method is named. Our marks were set beforehand. A value's is in brackets, and changes between compositions or stresses have to be within 50% of their size, with 80% going the right way.", "The polar phase's lattice constants, against measured ones of HfO2 with Ce, Y or Zr and of ZrO2: 0.6% off on 16 values (mark 1%). This met our marks.", "The HSE06 gap, against a film of Hf0.5Zr0.5O2: 6% too high on 1 value (mark 10%). This met our marks.", "The tetragonal phase's energy over the monoclinic's at 0 K, against the heats of that change in hot HfO2 and ZrO2: 28% too high on 2 values (mark 30%); the change is 98% off. This missed our marks.", "Whether the dopants with which one lab found a high remanent polarisation (Y, La, Sr, Ba, Nd, Sm and Er) favour polar over monoclinic HfO2, at 6.25%, more than those with a low one (Al, Ga, In, Mg, Co and Ni): 42 of 42 pairs go the right way. This met our marks. The order within either group wasn't tested.", "Which way HfO2's phases move with more Y, Sr, Ba, Mg or Ce, against experiment: 5 of 6 go the right way. This met our marks. The wrong one is Mg's.", "Other dopants weren't checked, nor the effects of vacancies or strain.", "VASP's r²SCAN+rVV10 differs by 6% on 23 energies (of 36 meV per formula unit on average).", "In undoped crystals, on 33 energies (of 47 meV per formula unit on average), the differences from the RPA are 6% for r²SCAN+rVV10, 33% for r²SCAN, 13% for PBEsol, 35% for LDA and 50% for HSE06.", "A doped cell's stress-free phases are searched twice, the second time harder. So a lower form may remain.", "Another quasi-random arrangement of the dopants changed 84 energies between phases by 24% on average, and 28 meV per formula unit at most."], "doubts": ["Some of these results are doubtful; see the notes after them."], "energy_over_the_polar_phase_meV_per_formula_unit": {"monoclinic (P2₁/c)": {"r²SCAN+rVV10": -61.6, "LDA": -67.3, "HSE06": -79.1, "methods_agree_on_the_sign": "yes among these, but the polar phase isn't kept in r²SCAN and PBEsol"}, "antipolar orthorhombic (Pbca)": {"r²SCAN+rVV10": 30.1, "LDA": 22.6, "HSE06": 51.5, "methods_agree_on_the_sign": "yes among these, but the polar phase isn't kept in r²SCAN and PBEsol"}, "tetragonal (P4₂/nmc)": {"r²SCAN+rVV10": -12.1, "LDA": -17.6, "HSE06": -13.6, "methods_agree_on_the_sign": "yes among these, but the polar phase isn't kept in r²SCAN and PBEsol"}, "best-oriented polar": {"r²SCAN+rVV10": -14.9, "LDA": -13.7, "HSE06": -12.7, "methods_agree_on_the_sign": "yes among these, but the polar phase isn't kept in r²SCAN and PBEsol"}}, "lowest_of_these": {"r²SCAN+rVV10": "monoclinic", "LDA": "monoclinic", "HSE06": "monoclinic"}, "changes": {"from": "Hf0.5Zr0.5O2 with Ga on 12.5% of the cation sites and compensating vacancies on 3.12% of the O sites, as a (001) film at 0% biaxial strain", "the monoclinic (P2₁/c) phase's energy over that of the polar phase in the film's named orientation, in meV per formula unit": {"r²SCAN+rVV10": -35.5, "LDA": -34.4, "HSE06": -34.8, "methods_agree_on_the_sign": "yes among these, but the polar phase isn't kept in r²SCAN and PBEsol", "note": "The other case's record lists a doubt on this."}, "the antipolar orthorhombic (Pbca) phase's energy over that of the polar phase in the film's named orientation, in meV per formula unit": {"r²SCAN+rVV10": 10.1, "LDA": 5.8, "HSE06": 17.6, "methods_agree_on_the_sign": "yes among these, but the polar phase isn't kept in r²SCAN and PBEsol"}, "the tetragonal (P4₂/nmc) phase's energy over that of the polar phase in the film's named orientation, in meV per formula unit": {"r²SCAN+rVV10": 8.7, "LDA": 12.3, "HSE06": 2.9, "methods_agree_on_the_sign": "yes among these, but the polar phase isn't kept in r²SCAN and PBEsol", "note": "In the other case the tetragonal cell has lost many of its eighth bonds."}, "the best-oriented polar phase's energy over that of the polar phase in the film's named orientation, in meV per formula unit": {"r²SCAN+rVV10": -14.9, "LDA": -13.7, "HSE06": -12.7, "methods_agree_on_the_sign": "yes among these, but the polar phase isn't kept in r²SCAN and PBEsol"}, "the polar phase's gap, in eV": {"r²SCAN+rVV10": -0.05, "LDA": -0.06, "HSE06": -0.05, "methods_agree_on_the_sign": "yes among these, but the polar phase isn't kept in r²SCAN and PBEsol"}, "the polar phase's last filled and first empty levels, in eV": {"HSE06": [-0.03, -0.08]}}, "phases": {"polar orthorhombic (Pca2₁)": {"search": "PET-MAD relaxed 17 starts, of which 16 kept this phase, and r²SCAN+rVV10 refined 1.", "r²SCAN+rVV10": {"a_b_c_A": [5.356, 5.115, 5.005], "angles_deg": [89.2, 88.7, 90.0], "volume_per_cation_site_A3": 34.27, "by_element": {"Ga": {"coordination": 5.0, "bond_A": 1.964, "bader_charge_e": 2.0}, "Hf": {"coordination": 6.1, "bond_A": 2.119, "bader_charge_e": 2.72}, "Zr": {"coordination": 6.2, "bond_A": 2.136, "bader_charge_e": 2.69}, "O": {"coordination": 3.1, "bond_A": 2.106, "bader_charge_e": -1.35}}, "mean_anion_shifts_from_fluorite_A": {"tetragonal_along_a": 0.409, "polar_along_c": 0.173, "antipolar_along_c": 0.229}, "mean_stress_in_the_plane_GPa": 6.8, "rms_shift_from_the_pure_phase_A": 0.29}, "LDA": {"a_b_c_A": [5.296, 5.074, 4.951], "angles_deg": [89.3, 88.9, 90.0]}, "gap_eV": {"r²SCAN+rVV10": 4.25, "LDA": 3.74, "HSE06": 5.39}, "lowest_sites_found": [{"what": "anion vacancy", "bonded_sites": ["Ga", "Hf", "Zr"], "nearest_dopant_A": 2.2, "nearest_vacancy_A": 2.8}, {"what": "anion vacancy", "bonded_sites": ["Ga", "Zr", "Zr"], "nearest_dopant_A": 2.2, "nearest_vacancy_A": 2.8}]}, "monoclinic (P2₁/c)": {"search": "PET-MAD relaxed 18 starts, of which 18 kept this phase, and r²SCAN+rVV10 refined 2.", "r²SCAN+rVV10": {"a_b_c_A": [5.356, 5.115, 5.096], "angles_deg": [89.3, 99.2, 90.0], "volume_per_cation_site_A3": 34.45, "by_element": {"Ga": {"coordination": 4.9, "bond_A": 1.954, "bader_charge_e": 2.01}, "Hf": {"coordination": 6.5, "bond_A": 2.12, "bader_charge_e": 2.72}, "Zr": {"coordination": 6.3, "bond_A": 2.125, "bader_charge_e": 2.67}, "O": {"coordination": 3.3, "bond_A": 2.102, "bader_charge_e": -1.35}}, "mean_stress_in_the_plane_GPa": 1.1}, "r²SCAN": {"a_b_c_A": [5.377, 5.127, 5.109], "angles_deg": [89.3, 99.3, 90.0]}, "PBEsol": {"a_b_c_A": [5.349, 5.114, 5.096], "angles_deg": [89.4, 99.5, 90.0]}, "LDA": {"a_b_c_A": [5.296, 5.074, 5.055], "angles_deg": [89.4, 99.5, 90.0]}, "gap_eV": {"r²SCAN+rVV10": 4.18, "r²SCAN": 4.21, "PBEsol": 3.72, "LDA": 3.7, "HSE06": 5.33}, "last_filled_and_first_empty_levels'_shifts_from_the_polar_phase_eV": {"HSE06": [0.03, -0.03]}, "lowest_sites_found": [{"what": "anion vacancy", "bonded_sites": ["Ga", "Hf", "Zr"], "nearest_dopant_A": 2.1, "nearest_vacancy_A": 5.6}, {"what": "anion vacancy", "bonded_sites": ["Ga", "Zr", "Zr"], "nearest_dopant_A": 2.0, "nearest_vacancy_A": 5.6}]}, "antipolar orthorhombic (Pbca)": {"search": "PET-MAD relaxed 18 starts, of which 18 kept this phase, and r²SCAN+rVV10 refined 3.", "r²SCAN+rVV10": {"a_b_c_A": [5.356, 5.115, 4.9], "angles_deg": [90.0, 90.3, 90.0], "volume_per_cation_site_A3": 33.56, "by_element": {"Ga": {"coordination": 5.5, "bond_A": 2.028, "bader_charge_e": 2.0}, "Hf": {"coordination": 6.4, "bond_A": 2.13, "bader_charge_e": 2.72}, "Zr": {"coordination": 6.6, "bond_A": 2.157, "bader_charge_e": 2.68}, "O": {"coordination": 3.3, "bond_A": 2.127, "bader_charge_e": -1.35}}, "mean_stress_in_the_plane_GPa": 8.2}, "r²SCAN": {"a_b_c_A": [5.377, 5.127, 4.92], "angles_deg": [90.0, 90.5, 90.0]}, "PBEsol": {"a_b_c_A": [5.349, 5.114, 4.898], "angles_deg": [90.1, 90.3, 90.0]}, "LDA": {"a_b_c_A": [5.296, 5.074, 4.856], "angles_deg": [90.1, 90.2, 90.0]}, "gap_eV": {"r²SCAN+rVV10": 4.19, "r²SCAN": 4.23, "PBEsol": 3.67, "LDA": 3.67, "HSE06": 5.31}, "last_filled_and_first_empty_levels'_shifts_from_the_polar_phase_eV": {"HSE06": [0.07, -0.01]}, "lowest_sites_found": [{"what": "anion vacancy", "bonded_sites": ["Ga", "Hf", "Hf"], "nearest_dopant_A": 2.2, "nearest_vacancy_A": 2.9}, {"what": "anion vacancy", "bonded_sites": ["Ga", "Ga", "Hf", "Hf"], "nearest_dopant_A": 2.2, "nearest_vacancy_A": 2.9}]}, "tetragonal (P4₂/nmc)": {"search": "PET-MAD relaxed 25 starts, of which 25 kept this phase, and r²SCAN+rVV10 refined 4.", "r²SCAN+rVV10": {"a_b_c_A": [5.356, 5.115, 5.009], "angles_deg": [89.6, 89.8, 90.0], "volume_per_cation_site_A3": 34.31, "by_element": {"Ga": {"coordination": 4.0, "bond_A": 1.877, "bader_charge_e": 1.97}, "Hf": {"coordination": 6.1, "bond_A": 2.12, "bader_charge_e": 2.73}, "Zr": {"coordination": 6.2, "bond_A": 2.142, "bader_charge_e": 2.69}, "O": {"coordination": 3.0, "bond_A": 2.096, "bader_charge_e": -1.35}}, "mean_stress_in_the_plane_GPa": 6.3, "rms_shift_from_the_pure_phase_A": 0.35, "share_of_Hf_and_Zr_with_eight_bonds_of_those_that_vacancies_allow": 0.33}, "r²SCAN": {"a_b_c_A": [5.377, 5.127, 5.029], "angles_deg": [89.6, 90.1, 90.0]}, "PBEsol": {"a_b_c_A": [5.349, 5.114, 5.01], "angles_deg": [89.5, 89.8, 90.0]}, "LDA": {"a_b_c_A": [5.296, 5.074, 4.957], "angles_deg": [89.4, 89.2, 90.0]}, "gap_eV": {"r²SCAN+rVV10": 4.24, "r²SCAN": 4.35, "PBEsol": 3.76, "LDA": 3.69, "HSE06": 5.41}, "last_filled_and_first_empty_levels'_shifts_from_the_polar_phase_eV": {"HSE06": [-0.05, -0.03]}, "lowest_sites_found": [{"what": "anion vacancy", "bonded_sites": ["Ga", "Ga", "Hf", "Zr"], "nearest_dopant_A": 2.1, "nearest_vacancy_A": 3.3}, {"what": "anion vacancy", "bonded_sites": ["Ga", "Hf", "Hf", "Zr"], "nearest_dopant_A": 2.1, "nearest_vacancy_A": 3.3}]}, "best-oriented polar": {"search": "PET-MAD relaxed 18 starts, of which 18 kept this phase, and r²SCAN+rVV10 refined 2.", "r²SCAN+rVV10": {"a_b_c_A": [5.356, 5.115, 4.965], "angles_deg": [89.3, 91.0, 90.0], "volume_per_cation_site_A3": 34.0, "by_element": {"Ga": {"coordination": 5.1, "bond_A": 1.962, "bader_charge_e": 2.0}, "Hf": {"coordination": 6.2, "bond_A": 2.116, "bader_charge_e": 2.72}, "Zr": {"coordination": 6.3, "bond_A": 2.135, "bader_charge_e": 2.68}, "O": {"coordination": 3.1, "bond_A": 2.104, "bader_charge_e": -1.35}}, "mean_stress_in_the_plane_GPa": 4.5}, "r²SCAN": {"a_b_c_A": [5.377, 5.127, 4.981], "angles_deg": [89.3, 91.0, 90.0]}, "PBEsol": {"a_b_c_A": [5.349, 5.114, 4.962], "angles_deg": [89.3, 91.0, 90.0]}, "LDA": {"a_b_c_A": [5.296, 5.074, 4.918], "angles_deg": [89.4, 91.0, 90.0]}, "gap_eV": {"r²SCAN+rVV10": 4.28, "r²SCAN": 4.32, "PBEsol": 3.78, "LDA": 3.79, "HSE06": 5.43}, "last_filled_and_first_empty_levels'_shifts_from_the_polar_phase_eV": {"HSE06": [-0.05, -0.01]}}, "non-polar orthorhombic (Pbcn)": {"not_found": "It wasn't found without stress, so it wasn't tried as a film."}}, "r²SCAN+rVV10_structure_of_the_polar_phase": {"cell_A": [[10.713, 0.0, 0.0], [0.0, 10.23, 0.0], [0.219, 0.132, 10.006]], "fractional_positions": {"Ga": "0.9971 0.9968 0.0102; 0.2127 0.5026 0.2570; 0.5305 0.4945 0.5123; 0.5062 0.7067 0.7202", "Hf": "0.0167 0.0082 0.4963; 0.9756 0.2341 0.7482; 0.0092 0.4974 0.5025; 0.9898 0.7458 0.2426; 0.2625 0.2508 0.5023; 0.2561 0.7275 0.4696; 0.4923 0.2685 0.2728; 0.4770 0.2444 0.7541; 0.5247 0.5156 0.9897; 0.4915 0.7336 0.2524; 0.7170 0.0014 0.7578; 0.7633 0.2467 0.9997; 0.7630 0.2334 0.4974; 0.7704 0.7461 0.9947", "Zr": "0.9874 0.2391 0.2408; 0.0169 0.5071 0.9957; 0.9903 0.7482 0.7449; 0.2417 0.0167 0.2397; 0.2269 0.0305 0.7638; 0.2728 0.2759 0.0265; 0.2392 0.5125 0.7404; 0.2688 0.7338 0.9947; 0.5067 0.0184 0.0273; 0.5069 0.0016 0.5007; 0.7375 0.0042 0.2486; 0.7368 0.5053 0.2507; 0.7440 0.5061 0.7453; 0.7685 0.7466 0.5011", "O": "0.1487 0.1508 0.1264; 0.1106 0.1395 0.3728; 0.1281 0.1550 0.6251; 0.0779 0.0988 0.8751; 0.0763 0.4018 0.1681; 0.1776 0.4103 0.4267; 0.0647 0.4083 0.6782; 0.1850 0.4151 0.9194; 0.1473 0.6357 0.1258; 0.0946 0.6375 0.3755; 0.1448 0.6446 0.6197; 0.1129 0.6471 0.8725; 0.0841 0.8990 0.1416; 0.1767 0.8966 0.3979; 0.0841 0.9043 0.6593; 0.2733 0.8624 0.8413; 0.4012 0.1431 0.1418; 0.3582 0.1164 0.3831; 0.3789 0.1015 0.6351; 0.3412 0.1270 0.8941; 0.3278 0.3760 0.1881; 0.4297 0.3559 0.4412; 0.3145 0.3411 0.6786; 0.4346 0.3566 0.9232; 0.4169 0.6479 0.0906; 0.3309 0.6277 0.3235; 0.3952 0.6177 0.5954; 0.3746 0.6176 0.8520; 0.3420 0.8920 0.1092; 0.4172 0.8443 0.4181; 0.6447 0.1361 0.1230; 0.6092 0.1378 0.3765; 0.6307 0.1303 0.6267; 0.5887 0.1362 0.8780; 0.5761 0.4091 0.1628; 0.6737 0.3900 0.4151; 0.5698 0.4030 0.6781; 0.6869 0.4098 0.9203; 0.6515 0.6441 0.1229; 0.5925 0.6198 0.3719; 0.6472 0.6279 0.6140; 0.6178 0.6473 0.8621; 0.5708 0.9068 0.1871; 0.6741 0.9014 0.4271; 0.5432 0.8832 0.6774; 0.6635 0.9028 0.9328; 0.8929 0.1060 0.1113; 0.8598 0.1096 0.3670; 0.8862 0.1035 0.6163; 0.8295 0.1251 0.8570; 0.8238 0.3431 0.1697; 0.9272 0.3429 0.4172; 0.8216 0.3428 0.6630; 0.9347 0.3407 0.9222; 0.8979 0.6139 0.1225; 0.8522 0.6128 0.3733; 0.8950 0.6151 0.6226; 0.8656 0.6116 0.8728; 0.8247 0.8456 0.1689; 0.9297 0.8515 0.4154; 0.8148 0.8453 0.6779; 0.9315 0.8545 0.9177"}}, "notes_on_the_results": {"doubts": ["The cell that is listed as the polar phase is strongly distorted, and lies 28% of the way to the tetragonal phase. The other energies count from it.", "In r²SCAN, the polar phase relaxed to a structure nearer to the monoclinic phase. It ended 0.27 Å rms from the pure monoclinic phase, with 2 atoms over 0.7 Å from its sites, and 33% of the way to the Pbcn phase.", "In PBEsol, the polar phase distorted past our own limits for counting it as that phase, or changed its variant. It ended 0.35 Å rms from the pure polar phase, with 7 atoms over 0.7 Å from its sites, and 37% of the way to the monoclinic phase.", "The cell that is listed as tetragonal is so only on average. It has distorted with the cell's own period, and only 33% of the Hf and Zr that could have eight bonds keep them. An undistorted tetragonal phase would lie higher."]}, "run_times": ["one phase's search with PET-MAD, and its r²SCAN+rVV10 relaxations in our DFT code, 5 runs (94 atoms): 1,280 to 3,636 s each on 4 vCPUs (AMD EPYC).", "one phase's search with PET-MAD, and its r²SCAN+rVV10 relaxations in our DFT code, 5 runs (94 atoms): 2,052 to 5,879 s each on 8 vCPUs (AMD EPYC, Intel Xeon).", "tighter r²SCAN+rVV10 relaxations of the phases in our DFT code, 6 runs (94 atoms): 61 to 101 s each on 8 vCPUs (AMD EPYC, AMD EPYC 9755).", "one phase's r²SCAN+rVV10 relaxations in our DFT code as a clamped film, with starts and steps from PET-MAD, 5 runs (94 atoms): 184 to 1,042 s each on 8 vCPUs (AMD EPYC, AMD EPYC 9755, Intel Xeon).", "r²SCAN+rVV10 single points in our DFT code, with a search for lower electronic states and Bader charges (94 atoms): 1,983 s on 8 vCPUs (AMD EPYC 9755).", "the phases, bands and saddle relaxed again in r²SCAN, in our DFT code, with steps from PET-MAD (94 atoms): 506 s on 8 vCPUs (AMD EPYC 9755).", "tighter r²SCAN relaxations of the phases in our DFT code (94 atoms): 282 s on 8 vCPUs (AMD EPYC 9755).", "r²SCAN single points in our DFT code, with a search for lower electronic states (94 atoms): 488 s on 8 vCPUs (AMD EPYC 9755).", "the phases, bands and saddle relaxed again in PBEsol, in our DFT code, with steps from PET-MAD (94 atoms): 297 s on 8 vCPUs (AMD EPYC 9755).", "tighter PBEsol relaxations of the phases in our DFT code (94 atoms): 169 s on 8 vCPUs (AMD EPYC 9755).", "PBEsol single points in our DFT code, with a search for lower electronic states (94 atoms): 96 s on 8 vCPUs (AMD EPYC 9755).", "the phases, bands and saddle relaxed again in LDA, in our DFT code, with steps from PET-MAD (94 atoms): 973 s on 8 vCPUs (AMD EPYC 9755).", "tighter LDA relaxations of the phases in our DFT code (94 atoms): 265 s on 8 vCPUs (AMD EPYC 9755).", "LDA single points in our DFT code, with a search for lower electronic states (94 atoms): 143 s on 8 vCPUs (AMD EPYC 9755).", "HSE06 single points in our DFT code, with a search for lower electronic states, 2 runs (94 atoms): 65 to 70 s each on one H100."]}